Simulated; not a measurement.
{"formula": "MgNi2O4", "space_group": "P-1", "property": "band gap", "method": {"name": "HSE06, without phonons or spin–orbit coupling", "program": "dft", "known_error": "In our tests on 44 magnetic insulators of 3d metals, HSE06 missed the measured gap, mostly an edge of absorption, by 0.7 eV on average, and was usually too wide."}, "notes": ["Whether the gap is direct is judged in the zone of the magnetic cell, which is twice as large as the crystal's primitive cell and folds its bands.", "The remaining notes are on the crystal's structure and ground state.", "r²SCAN+U can choose the wrong magnetic order, or give one to a crystal that really has none."], "structure": {"cell": {"a": 2.941, "b": 6.785, "c": 7.42, "alpha": 71.87, "beta": 88.53, "gamma": 78.7}, "sites": [["Mg", "2i", 0.1931, 0.0945, 0.1402], ["Ni", "2i", 0.0814, 0.3646, 0.7718], ["Ni", "2i", 0.3632, 0.8069, 0.5485], ["O", "2i", 0.0473, 0.3227, 0.2795], ["O", "2i", 0.2623, 0.0378, 0.6449], ["O", "2i", 0.343, 0.8026, 0.0597], ["O", "2i", 0.4414, 0.5995, 0.4271]], "relaxed_in": "r²SCAN+U (U = 2.4 eV on Ni)", "starting_structure": "a calculated one from the Alexandria database"}, "values": {"band_gap_eV": 2.03, "gap_type": "indirect", "least_direct_gap_eV": 2.09, "sizes_of_the_largest_moments_within_atomic_spheres_μB": {"Ni": 1.67, "O": 0.12}}, "ground_state": {"method": "r²SCAN+U", "program": "dft", "energy_above_hull_meV_per_atom": 125, "band_gap_eV": 0.63, "magnetic_order": "antiferromagnetic"}, "notes_on_the_results": {"notes": ["The remaining notes are on the crystal's structure and ground state.", "Another structure of this formula, one from our own calculations in space group Imma, lies 121 meV per atom below the crystal."]}, "run_times": {"this_property": ["HSE06 single point with band energies (28 atoms, 36 k-points, bands at 6 k-points, spin-polarised): 70 s on 16 vCPUs (AMD EPYC)."]}}